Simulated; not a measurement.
{"formula": "Ba3Sr2Ti5O15", "space_group": "C2/m", "property": "an insulator's quasiparticle gap, as photoemission measures it", "method": {"name": "G₀W₀, starting from the crystal as relaxed in r²SCAN", "program": "dft", "settings": {"start": "PBE"}, "as_run": ["G₀W₀ from PBE, by the DFT code, on the structure that r²SCAN relaxed in the DFT code, with the screening's full dependence on frequency and without spin–orbit coupling or phonons."], "by_quantity": ["band gap, least direct gap: G₀W₀ from PBE"], "in_general": "One step of many-body perturbation theory corrects a starting functional's band edges for screened exchange and correlation. Excitons, phonons and spin–orbit coupling, which usually lower absorption edges, are left out. Started from r²SCAN it averaged 0.1 eV above 24 simple solids' measured gaps, and started from HSE06 0.3, scattering by 0.2. Those tests extrapolated the basis, where this calculation takes the DFT code's correction for it, and their errors needn't hold where compact d or f levels form a band edge. The DFT code calculates the quasiparticle levels. Our own scripts extrapolate them in k-points, apply the DFT code's correction for the incomplete basis, interpolate the corrections onto the crystal's denser bands, and for heavy atoms may estimate spin–orbit coupling from its effect in r²SCAN.", "caveats": ["One step of GW depends on its start. From PBE it usually leaves gaps too narrow, most with shallow filled d levels, or where it more than doubles PBE's gap.", "The real crystal has Ba and Sr at random. This is an ordered model of it, in a supercell of five formula units, which isn't cubic."]}, "notes": ["G₀W₀ from PBE, by the DFT code, on the structure that r²SCAN relaxed in the DFT code, with the screening's full dependence on frequency and without spin–orbit coupling or phonons."], "caution": "Some of these results are doubtful; see the notes after them.", "values": {"band_gap_by_G₀W₀_from_PBE_in_eV": 3.3, "least_direct_gap_by_G₀W₀_from_PBE_in_eV": 3.42, "excess_of_the_least_direct_gap_over_the_band_gap_by_G₀W₀_from_PBE_in_eV": 0.12}, "structure": {"cell": {"a": 16.79, "b": 5.602, "c": 6.861, "beta": 105.8}, "sites": [["Ba", "2a", 0, 0, 0], ["Ba", "4i", 0.4002, 0, 0.6016], ["Sr", "4i", 0.1997, 0, 0.8006], ["Ti", "2c", 0, 0, 0.5], ["Ti", "4i", 0.2011, 0, 0.2999], ["Ti", "4i", 0.3978, 0, 0.0995], ["O", "2b", 0, 0.5, 0], ["O", "4f", 0.25, 0.25, 0.5], ["O", "4i", 0.1006, 0, 0.3996], ["O", "4i", 0.2994, 0, 0.1989], ["O", "8j", 0.0523, 0.2475, 0.7002], ["O", "8j", 0.1533, 0.2504, 0.0971]], "relaxed_in": "r²SCAN", "starting_structure": "a guess, made by putting Sr on some of the Ba sites of a supercell of BaTiO3"}, "notes_on_the_results": {"notes": ["Band gap by G₀W₀: 3.30 eV, indirect, from the zone-boundary point k = (1, 0, −0.5) to Γ. The least direct gap is 3.42 eV, at a point near k = (0.1, 0.06, 0.11). Here k is in the reciprocal axes of the conventional cell.", "In PBE, G₀W₀'s two edge states lie 1.84 eV apart. With bare exact exchange in place of PBE's exchange and correlation they would lie 14.5 eV apart, so screening takes back 11.2 eV. The quasiparticles' weights Z are 0.72 at the top and 0.74 at the bottom.", "Convergence: 20 k-points, with the screening and the empty bands cut off at 100 eV, give an unconverged 3.32 eV between the final edge states. Extrapolating the mesh, from 12 and 20 points, changes that by +0.01 eV. The DFT code's own correction for the incomplete basis, taken from two further runs on that finer mesh, one without it and one with it and with the program's own choice of bands and screening cutoff, changes those states' separation by −0.02 eV. The numerical error is about ±0.25 eV, mostly from the basis. That error's share from the basis isn't measured for this crystal, but is taken as 40% of the correction, and at least 0.25 eV.", "The compact d levels of Ti converge very slowly with the basis in GW, so where they form a band edge, the gap rests on the DFT code's correction for that basis, and may be off by a few tenths of an eV. But its accuracy isn't established for Ti, where the error may be larger. Spin–orbit coupling changes r²SCAN's gap by under 0.02 eV."], "on_the_method": {"caveats": ["The compact d levels of Ti converge very slowly with the basis in GW, so where they form a band edge, the gap rests on the DFT code's correction for that basis, and may be off by a few tenths of an eV. But its accuracy isn't established for Ti, where the error may be larger.", "The numerical error is about ±0.25 eV, mostly from the basis. That error's share from the basis isn't measured for this crystal, but is taken as 40% of the correction, and at least 0.25 eV."], "uncertainty_of_the_calculation": {"band gap": "0.25 eV"}}}, "run_times": {"this_calculation": ["G₀W₀@PBE quasiparticle energies with their ground state, 2 runs (25 atoms, 805 bands, 100 eV screening cutoff): 6.5 min (12 k-points) and 17 min (20 k-points) on 16 vCPUs (AMD EPYC).", "G₀W₀@PBE quasiparticle energies without the basis correction, with their ground state (25 atoms, 20 k-points, 805 bands, 100 eV screening cutoff): 59 s on 16 vCPUs (Intel Xeon).", "G₀W₀@PBE quasiparticle energies with the basis correction, with their ground state (25 atoms, 20 k-points, 554 bands, 100 eV screening cutoff): 66 s on 16 vCPUs (Intel Xeon).", "r²SCAN single point with band energies (25 atoms, 36 k-points, bands at 8 k-points): 12 s on 4 vCPUs (Intel Xeon).", "r²SCAN+SOC single point with band energies (25 atoms, 36 k-points, with a search for the band edges over many further k-points): 38 s on 16 vCPUs (Intel Xeon).", "Together these used 6.9 vCPU-hours."]}}